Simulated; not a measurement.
{"formula": "Ba2Cu2NiF12", "space_group": "P-1", "property": "lattice thermal conductivity", "of": {"temperature_K": 600}, "method": {"name": "the phonons' Boltzmann equation with three-phonon, four-phonon and isotope scattering but none by spins, and wave-like tunnelling between branches, on forces from r²SCAN+U", "program": "The DFT code, phono3py 4.13 and FourPhonon 1.3, with our own scripts for the force constants", "known_error": "In our test of r²SCAN near 300 K on 7 crystals with such strongly damped phonons, it was typically a factor of 1.4 from the measured value, and mostly too low. None of those was a metal or a magnet, or held hydrogen."}, "notes": ["The crystal is taken as perfectly ordered, and any mixing of its elements on one kind of site, as in a solid solution, would usually lower the conductivity, and greatly if their masses differ widely.", "The conductivity is a mean over directions, for the perfect lattice as it is at 0 K, whether or not that survives to this temperature.", "The force constants were fitted to the forces in 142 randomly displaced supercells, with Born charges found by perturbation theory with PBEsol+U, on the crystal as relaxed in that, with a U of 7 eV on Cu and 6.2 eV on Ni.", "The forces are those of the ferrimagnetic state that was calculated, at 0 K. Heat that the spins carry is left out, and so is their scattering of phonons. That scattering would lower the lattice's part, above all where the spins are disordered. In our test at 300 K, MnF₂, MnO and MnTe, and NiO and Fe₂O₃ with a U, came out at 0.7 to 1.4 times their measured conductivities, but Cr₂O₃ at 3.4 times.", "The strongest bonds set the cubic forces' share, which says little of a loosely held atom.", "The carriers' medians are weighted by the heat that each mode carries, and that of the free path needn't be the product of the other two. These medians follow whichever modes still carry the heat, so more scattering can raise them.", "Branches are counted from the lowest at each wavevector.", "The phonons' mesh has 441 wavevectors, and a listed mode's share of the heat is that of all its equivalent wavevectors together. The modes nearest Γ also stand for the longer waves that the mesh misses, so their shares, and those of the lowest frequencies, depend on the mesh. The four-phonon rates are sampled at random, so the lifetime and share of a mode that is scattered mostly that way can be far off.", "Tunnelling between branches is in the conductivity, and is left out of the shares of the heat and of the medians.", "The heat capacity and the diffusivity too are the vibrations' alone.", "Wavevectors q are in the reciprocal axes of the conventional cell.", "The remaining notes are on the crystal's structure and ground state.", "r²SCAN+U can choose the wrong magnetic order, or give one to a crystal that really has none."], "caution": "Some of these results are doubtful; see the notes after them.", "structure": {"cell": {"a": 5.253, "b": 6.838, "c": 7.458, "alpha": 63.53, "beta": 70.82, "gamma": 73.84}, "sites": [["Ba", "2i", 0.2061, 0.2951, 0.251], ["Cu", "2i", 0.4381, 0.7214, 0.3414], ["Ni", "1a", 0, 0, 0], ["F", "2i", 0.0543, 0.7105, -0.0007], ["F", "2i", 0.1106, 0.8832, 0.2656], ["F", "2i", 0.2537, 0.4665, 0.5414], ["F", "2i", 0.3267, 0.84, 0.5426], ["F", "2i", 0.3798, 0.0358, 0.8364], ["F", "2i", 0.4737, 0.4043, 0.851]], "relaxed_in": "r²SCAN+U (U = 2.4 eV on Ni)", "starting_structure": "a guess, made by putting other elements into another crystal's structure, and relaxing or resizing it with learned potentials"}, "values": {"conductivity_W_per_m_K": 1.2, "conductivity_by_axis_W_per_m_K": {"a": 1.2, "b": 1.2, "c": 1.0}, "principal_conductivities_W_per_m_K": [0.95, 1.2, 1.3], "isotopically_pure_conductivity_W_per_m_K": 1.2, "conductivity_in_100_nm_grains_W_per_m_K": 1.1, "conductivity_by_axis_within_one_100_nm_grain_W_per_m_K": {"a": 1.1, "b": 1.1, "c": 0.93}, "frequency_below_which_heat_is_carried_in_100_nm_grains_cm-1": {"50%": 49, "90%": 236}, "percent_of_heat_by_the_lowest_three_branches_in_100_nm_grains": 69, "lattice_thermal_diffusivity_mm2_per_s": 0.38, "isochoric_heat_capacity_MJ_per_m3_K": 3.02, "heat_carriers": {"median_free_path_nm": 7.3, "median_speed_km_per_s": 2.2, "median_lifetime_ps": 2.8, "percent_of_heat_capacity_that_carries_half_the_heat": 0.59}, "frequency_below_which_heat_is_carried_cm-1": {"50%": 43, "90%": 207}, "percent_of_heat_by_frequency_cm-1": {"0 to 50": 56, "50 to 100": 23, "100 to 150": 7, "150 to 200": 3, "200 to 250": 2, "250 to 300": 2, "300 to 350": 2, "over 350": 4}, "percent_of_heat_by_branch": {"1": 25, "2": 24, "3": 24, "4": 2, "5": 2, "6": 2, "7 to 51": 22}, "modes_that_carry_the_most_heat": [{"branch": 3, "at": "q = (0, 1/7, 1/7)", "equivalent_wavevectors": 2, "frequency_cm-1": 38, "speed_km_per_s": 4.4, "lifetime_ps": 8.2, "percent_of_heat": 3.3}, {"branch": 3, "at": "q = (0, 1/7, 0)", "equivalent_wavevectors": 2, "frequency_cm-1": 39, "speed_km_per_s": 4.7, "lifetime_ps": 5.7, "percent_of_heat": 2.6}, {"branch": 3, "at": "q = (1/9, 0, 0)", "equivalent_wavevectors": 2, "frequency_cm-1": 31, "speed_km_per_s": 4.0, "lifetime_ps": 7.9, "percent_of_heat": 2.6}, {"branch": 3, "at": "q = (0, 0, 1/7)", "equivalent_wavevectors": 2, "frequency_cm-1": 28, "speed_km_per_s": 3.8, "lifetime_ps": 8.7, "percent_of_heat": 2.5}, {"branch": 1, "at": "q = (0, 1/7, 0)", "equivalent_wavevectors": 2, "frequency_cm-1": 19, "speed_km_per_s": 2.4, "lifetime_ps": 19, "percent_of_heat": 2.3}, {"branch": 2, "at": "q = (1/9, 0, 0)", "equivalent_wavevectors": 2, "frequency_cm-1": 21, "speed_km_per_s": 3.1, "lifetime_ps": 11, "percent_of_heat": 2.1}, {"branch": 2, "at": "q = (0, 1/7, 0)", "equivalent_wavevectors": 2, "frequency_cm-1": 21, "speed_km_per_s": 2.7, "lifetime_ps": 11, "percent_of_heat": 1.7}, {"branch": 1, "at": "q = (1/9, 0, 0)", "equivalent_wavevectors": 2, "frequency_cm-1": 20, "speed_km_per_s": 2.6, "lifetime_ps": 11, "percent_of_heat": 1.7}], "heat_capacity_weighted_anharmonic_linewidth_percent_of_frequency": 6.7, "cubic_forces_at_classical_thermal_displacements_percent_of_harmonic": 29, "four_phonon_percent_of_heat_carrying_phonons_scattering": 16, "tunnelling_percent_of_conductivity": 37}, "ground_state": {"method": "r²SCAN+U", "program": "dft", "energy_above_hull_meV_per_atom": 0, "magnetic_order": "ferrimagnetic", "kind_of_order_is_decided_in_this_method": false}, "notes_on_the_results": {"notes": ["The direction of the lowest principal value lies 23° from c.", "The conductivity would be 13% higher without four-phonon scattering, and unchanged in the relaxation-time approximation.", "Our own correction for the longest sound waves, which phono3py's mesh samples poorly, gives 10% of the conductivity.", "The grains' walls are taken to scatter every phonon. The conductivity in grains includes 0.43 W/(m K) of tunnelling, which was calculated again with the walls' scattering added to the modes' widths. The values by axis within one grain include tunnelling.", "Tunnelling isn't calculated again for the mean values without four-phonon scattering and with one isotope of each element, but is held at 0.43 W/(m K).", "By the fitted force constants, the lowest optical mode at Γ is 79 cm⁻¹, with 96% of its kinetic energy on Ba; and the lowest mode of the waves that double the cell, at q = (0, 0, 1/2), is 49 cm⁻¹, with 56% of its kinetic energy on Ba and 27% on F. A mode can be low because its atoms are heavy, so these shares needn't show which atom is held most loosely.", "At 600 K its phonons are strongly damped. Heat then also shifts their frequencies, which is left out, and can change the value by a third or more.", "A separate calculation of its harmonic spectrum, by frozen waves, found no imaginary mode at its own wavevectors.", "The remaining notes are on the crystal's structure and ground state.", "The magnetic order is undecided, since the lowest states are too close to rank with confidence.", "The gap depends on the order: in r²SCAN+U and on the same k-points, another state, with opposed spins and no net moment, has a gap that is 0.08 eV wider.", "The crystal has moments on Cu, which has no U, and in our tests on such compounds the gap in r²SCAN+U was typically a third of HSE06's."]}, "run_times": {"this_property": ["Drawing of randomly displaced supercells: 2 s on 4 vCPUs (AMD EPYC).", "r²SCAN+U single point, 146 runs (spin-polarised): from 43 s (51 atoms, 36 k-points) to 9.0 min (85 atoms, 32 k-points) on 16 vCPUs, summing to 6.7 h.", "PBEsol+U single point, 8 runs (17 atoms, spin-polarised): from 11 s (36 k-points, light settings) to 47 s (45 k-points) on 4 vCPUs (AMD EPYC), summing to 3.4 min.", "PBEsol+U single point, 2 runs (17 atoms, spin-polarised): 24 s (175 k-points) and 35 s (256 k-points) on 16 vCPUs (AMD EPYC).", "PBEsol+U search for the lowest filling of the orbitals, 2 runs (17 atoms, 12 k-points, spin-polarised, light settings): 12 to 16 s each on 4 vCPUs (AMD EPYC).", "PBEsol+U relaxation (17 atoms, 96 k-points, spin-polarised, 6 steps): 27 s on 16 vCPUs (AMD EPYC).", "PBEsol+U single point with band energies, 2 runs (17 atoms, 175 k-points, spin-polarised): 25 s (bands at 36 k-points) and 47 s (bands at 318 k-points) on 16 vCPUs (AMD EPYC).", "PBEsol+U DFPT permittivity and Born charges with their ground state (17 atoms, 175 k-points, further k-points of its own for the field's response, spin-polarised): 5.3 min on 16 vCPUs (Intel Xeon).", "phono3py and FourPhonon, phonon Boltzmann transport with three-phonon scattering and randomly sampled four-phonon processes, after a fit of force constants to given forces (17 atoms, 441 three-phonon q-points): 12 min on 16 vCPUs (AMD EPYC).", "Together these used 112 vCPU-hours."]}}